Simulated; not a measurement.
{"formula": "Pd5Pt2Ag2", "space_group": "P-1", "property": "magnetic ground state among collinear orders", "method": {"name": "r²SCAN", "program": "dft", "known_error": "On metals with no moment on V to Ni or in an f shell in our tests, it told rightly whether a magnet has a net moment or is an antiferromagnet in 4 of 7, gave moments to 7 of 18 that have no magnetic order, and made weak magnets' moments several times too large. Its competing phases and elements may have used any of our builds. Put on one zero, their energies agreed within 0.13 meV per atom in nine of ten, but about one magnetic run in fifty ended in another state."}, "notes": ["The moments are spins alone, and a site's is that within a sphere whose radius is about 0.4 of its atom's shortest bond.", "A label such as Pd1 counts that element's sites, in the structure's order.", "The values with spin–orbit coupling rest on a further run, with no atom moved and the spins started along c. All the others leave it out."], "caution": "Some of these results are doubtful; see the notes after them.", "values": {"magnetic_order": "ferromagnetic", "kind_of_order_is_decided_in_this_method": false, "net_moment_μB_per_formula_unit": 1.73, "magnetisation_T": 0.15, "site_moments_μB": {"Pd1": 0.2, "Pd2": 0.25, "Pd3": 0.24, "Pt": 0.3}, "spin_polarisation_at_fermi_level_percent": -37, "with_spin_orbit": {"sizes_of_spin_moments_μB": {"Pd": 0.07, "Pt": 0.08}, "net_spin_moment_μB_per_formula_unit": 0.48}, "without_it_on_the_same_k_points": {"sizes_of_spin_moments_μB": {"Pd": 0.21, "Pt": 0.26}, "net_spin_moment_μB_per_formula_unit": 1.53}, "list_of_orders": [{"order": "parallel spins", "energy_meV_per_magnetic_atom": 0}, {"order": "no moments", "energy_meV_per_magnetic_atom": 3.1}]}, "structure": {"cell": {"a": 4.826, "b": 4.828, "c": 7.402, "alpha": 90.02, "beta": 108.62, "gamma": 119.9}, "sites": [["Pd", "1a", 0, 0, 0], ["Pd", "2i", 0.2275, 0.4514, 0.3331], ["Pd", "2i", 0.4441, 0.8857, 0.6677], ["Pt", "2i", 0.3315, 0.6699, 0.9997], ["Ag", "2i", 0.1078, 0.2199, 0.6647]], "relaxed_in": "r²SCAN", "starting_structure": "a calculated one from the Alexandria database"}, "ground_state": {"method": "r²SCAN", "program": "dft", "energy_above_hull_meV_per_atom": 34}, "notes_on_the_results": {"notes": ["By their coarse meshes of k-points, the list's energies can be several meV off.", "The polarisation is averaged over about 0.1 eV, and is negative since it favours the minority spin.", "The magnetic order is undecided, since the lowest states are too close to rank with confidence. One of them has no moments, and the values are for another. DFT often gives a metal weak moments that the real one lacks, so this one's may not be real.", "This is the lowest state found from 45 collinear starts. The list's distances and energies, per Pd or Pt atom, are from rougher runs with fewer k-points, on the structure relaxed from parallel spins. With the two compared states relaxed and with the full k-points, the best other state lies 3.1 meV per Pd or Pt atom higher."]}}